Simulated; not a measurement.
{"material": "amorphous P₀.₆Hf₀.₄O₁.₆₇N₀.₄₂ on GaN", "family": "amorphous insulators on GaN and silicon carbide", "design": {"channel": "GaN", "host": "P", "guest": "Hf", "share": 0.4, "nitrogen": 0.2}, "what": "one periodic stack of amorphous P₀.₆Hf₀.₄O₁.₆₇N₀.₄₂ and GaN(0001), with two interfaces", "formula": "Ga120Hf15H18N138O67P22", "method": "Quenched from the melt with the learned potential PET-MAD, and partly relaxed in r²SCAN with the channel's inner planes held. The barriers use this stack's line-up, HSE06 edges for the channel, and dielectric-dependent PBE0 edges for the vibrating glass. The channel is two mirrored halves, whose backs are capped with hydrogen and face each other across a gap.", "check_against_measurements": {"summary": "Barriers for holes were compared with 18 photoemission values from three groups, mostly of simple oxides on GaN. A change of insulator within one group's values was 0.63 eV off, against 1.03 eV for predicting no change, but among the metal oxides alone it was hardly better than predicting no change. Barriers for electrons failed the same check (1.6 eV off, no better than no change), and oxynitrides, the interface's own dipole and the other properties are unchecked.", "properties": {"barrier for holes": {"bar": "missed, with an error in a change of 0.63 eV, where 0.5 was allowed and predicting no change gives 1.03", "least_change_taken_as_resolved": "0.65 eV"}}, "failed": {"barrier for electrons": "an error in a change of 1.63 eV, against a bar of 0.50 and 1.60 for predicting no change"}}, "known_limit": "Against 12 measured cases on GaN and SiC, ten of this method's conduction edges were within about 0.8 eV, as often high as low. MgO's was about 3 eV too low, and that of an oxide of Al and Ti 1.5 eV too high. So a change in the barrier for electrons between insulators was no better than predicting none.", "caveats": ["By our own rule, a cell is partly crystallised if its cations' strongest Bragg peak is over half a perfect crystal's. Glassy ones have 0.15 to 0.4 of it, and some lie between.", "The hybrid's gaps of these glasses can miss those of real films by about 2 eV either way. Silica's is 9.9 eV against a measured 8.9 (Afanas'ev and Stesmans, 2000), and MgO's barriers on GaN are 2.3 eV for holes and 0.1 for electrons, against a measured 1.2 and 2.8 (Supardan and colleagues, 2019)."], "quench_ps": 14.4, "partly_crystallised": false, "strongest_bragg_peak_of_the_cations": 0.256, "barriers_ev": {"electrons": 2.575, "holes": 1.295}, "r2scan_gap_at_one_k_point_ev": 1.614, "largest_force_left_ev_angstrom": 0.119, "structure_from_learned_potential": {"lattice_angstrom": [[9.567, 5.524, 0.0], [-9.567, 5.524, 0.0], [0.0, 0.0, 46.14]], "sites_fractional": [["Ga", 0.9986, 0.4807, 0.6067], ["Ga", 0.1677, 0.8204, 0.6093], ["Ga", 0.0081, 0.9944, 0.6102], ["Ga", 0.1636, 0.322, 0.6048], ["Ga", 0.3318, 0.6585, 0.6037], ["Ga", 0.3353, 0.1634, 0.608], ["Ga", 0.4945, 0.496, 0.6106], ["Ga", 0.6614, 0.8374, 0.6069], ["Ga", 0.5094, 0.9902, 0.6084], ["Ga", 0.6603, 0.3303, 0.6076], ["Ga", 0.8418, 0.6569, 0.6105], ["Ga", 0.8137, 0.1411, 0.6071], ["N", 0.1612, 0.6538, 0.593], ["N", 0.3364, 0.9912, 0.5976], ["N", 0.1689, 0.1584, 0.5933], ["N", 0.3296, 0.4884, 0.5926], ["N", 0.4962, 0.8261, 0.5904], ["N", 0.498, 0.333, 0.5932], ["N", 0.6711, 0.666, 0.5988], ["N", 0.8407, 0.9912, 0.5938], ["N", 0.6624, 0.1662, 0.5935], ["N", 0.8336, 0.4912, 0.5948], ["N", 0.0021, 0.8242, 0.5959], ["N", 0.9884, 0.3119, 0.5938], ["Ga", 0.1659, 0.6655, 0.5512], ["Ga", 0.3341, 0.9987, 0.5529], ["Ga", 0.167, 0.165, 0.5515], ["Ga", 0.3338, 0.4983, 0.5511], ["Ga", 0.5, 0.8333, 0.5498], ["Ga", 0.4995, 0.3337, 0.5518], ["Ga", 0.6671, 0.6661, 0.5534], ["Ga", 0.8354, 0.9992, 0.5517], ["Ga", 0.6662, 0.1674, 0.5515], ["Ga", 0.8331, 0.4989, 0.5521], ["Ga", 1.0, 0.8322, 0.5528], ["Ga", 0.9982, 0.3306, 0.5514], ["N", 0.0, 0.5, 0.5379], ["N", 0.1667, 0.8333, 0.5379], ["N", 0.0, 0.0, 0.5379], ["N", 0.1667, 0.3333, 0.5379], ["N", 0.3333, 0.6667, 0.5379], ["N", 0.3333, 0.1667, 0.5379], ["N", 0.5, 0.5, 0.5379], ["N", 0.6667, 0.8333, 0.5379], ["N", 0.5, 0.0, 0.5379], ["N", 0.6667, 0.3333, 0.5379], ["N", 0.8333, 0.6667, 0.5379], ["N", 0.8333, 0.1667, 0.5379], ["Ga", 0.0, 0.5, 0.4955], ["Ga", 0.1667, 0.8333, 0.4955], ["Ga", 0.0, 0.0, 0.4955], ["Ga", 0.1667, 0.3333, 0.4955], ["Ga", 0.3333, 0.6667, 0.4955], ["Ga", 0.3333, 0.1667, 0.4955], ["Ga", 0.5, 0.5, 0.4955], ["Ga", 0.6667, 0.8333, 0.4955], ["Ga", 0.5, 0.0, 0.4955], ["Ga", 0.6667, 0.3333, 0.4955], ["Ga", 0.8333, 0.6667, 0.4955], ["Ga", 0.8333, 0.1667, 0.4955], ["N", 0.1667, 0.6667, 0.4816], ["N", 0.3333, 1.0, 0.4816], ["N", 0.1667, 0.1667, 0.4816], ["N", 0.3333, 0.5, 0.4816], ["N", 0.5, 0.8333, 0.4816], ["N", 0.5, 0.3333, 0.4816], ["N", 0.6667, 0.6667, 0.4816], ["N", 0.8333, 1.0, 0.4816], ["N", 0.6667, 0.1667, 0.4816], ["N", 0.8333, 0.5, 0.4816], ["N", 0.0, 0.8333, 0.4816], ["N", 1.0, 0.3333, 0.4816], ["Ga", 0.1667, 0.6667, 0.4392], ["Ga", 0.3333, 1.0, 0.4392], ["Ga", 0.1667, 0.1667, 0.4392], ["Ga", 0.3333, 0.5, 0.4392], ["Ga", 0.5, 0.8333, 0.4392], ["Ga", 0.5, 0.3333, 0.4392], ["Ga", 0.6667, 0.6667, 0.4392], ["Ga", 0.8333, 1.0, 0.4392], ["Ga", 0.6667, 0.1667, 0.4392], ["Ga", 0.8333, 0.5, 0.4392], ["Ga", 0.0, 0.8333, 0.4392], ["Ga", 1.0, 0.3333, 0.4392], ["N", 0.0, 0.5, 0.4254], ["N", 0.1667, 0.8333, 0.4254], ["N", 0.0, 0.0, 0.4254], ["N", 0.1667, 0.3333, 0.4254], ["N", 0.3333, 0.6667, 0.4254], ["N", 0.3333, 0.1667, 0.4254], ["N", 0.5, 0.5, 0.4254], ["N", 0.6667, 0.8333, 0.4254], ["N", 0.5, 0.0, 0.4254], ["N", 0.6667, 0.3333, 0.4254], ["N", 0.8333, 0.6667, 0.4254], ["N", 0.8333, 0.1667, 0.4254], ["Ga", 0.0, 0.5, 0.3829], ["Ga", 0.1667, 0.8333, 0.3829], ["Ga", 0.0, 0.0, 0.3829], ["Ga", 0.1667, 0.3333, 0.3829], ["Ga", 0.3333, 0.6667, 0.3829], ["Ga", 0.3333, 0.1667, 0.3829], ["Ga", 0.5, 0.5, 0.3829], ["Ga", 0.6667, 0.8333, 0.3829], ["Ga", 0.5, 0.0, 0.3829], ["Ga", 0.6667, 0.3333, 0.3829], ["Ga", 0.8333, 0.6667, 0.3829], ["Ga", 0.8333, 0.1667, 0.3829], ["N", 0.1667, 0.6667, 0.3691], ["N", 0.3333, 1.0, 0.3691], ["N", 0.1667, 0.1667, 0.3691], ["N", 0.3333, 0.5, 0.3691], ["N", 0.5, 0.8333, 0.3691], ["N", 0.5, 0.3333, 0.3691], ["N", 0.6667, 0.6667, 0.3691], ["N", 0.8333, 1.0, 0.3691], ["N", 0.6667, 0.1667, 0.3691], ["N", 0.8333, 0.5, 0.3691], ["N", 0.0, 0.8333, 0.3691], ["N", 1.0, 0.3333, 0.3691], ["H", 0.3333, 1.0, 0.347], ["H", 0.1667, 0.1667, 0.347], ["H", 0.3333, 0.5, 0.347], ["H", 0.5, 0.8333, 0.347], ["H", 0.6667, 0.6667, 0.347], ["H", 0.6667, 0.1667, 0.347], ["H", 0.8333, 0.5, 0.347], ["H", 0.0, 0.8333, 0.347], ["H", 1.0, 0.3333, 0.347], ["Ga", 0.0007, 0.5062, 0.9992], ["Ga", 0.1654, 0.8425, 0.9998], ["Ga", 0.9924, 0.0065, 0.9992], ["Ga", 0.1664, 0.3358, 0.0009], ["Ga", 0.3309, 0.6678, 0.0009], ["Ga", 0.3319, 0.1693, 0.0001], ["Ga", 0.4969, 0.5029, 0.9996], ["Ga", 0.6612, 0.8354, 0.9985], ["Ga", 0.5021, 0.0029, 0.0002], ["Ga", 0.6677, 0.3335, 0.0003], ["Ga", 0.8341, 0.6711, 0.9986], ["Ga", 0.833, 0.1707, 0.0037], ["N", 0.168, 0.675, 0.0137], ["N", 0.335, 0.0046, 0.0136], ["N", 0.1658, 0.1696, 0.0141], ["N", 0.3324, 0.5015, 0.015], ["N", 0.4969, 0.8326, 0.0139], ["N", 0.501, 0.3371, 0.0123], ["N", 0.6644, 0.6688, 0.0122], ["N", 0.8251, 0.9993, 0.0143], ["N", 0.6672, 0.1718, 0.016], ["N", 0.8308, 0.5013, 0.0135], ["N", 0.9977, 0.8412, 0.0139], ["N", 0.0022, 0.3392, 0.014], ["Ga", 0.1671, 0.6681, 0.056], ["Ga", 0.3336, 0.0002, 0.056], ["Ga", 0.1665, 0.1668, 0.0562], ["Ga", 0.3335, 0.5002, 0.0567], ["Ga", 0.5001, 0.8333, 0.0561], ["Ga", 0.5005, 0.3339, 0.0558], ["Ga", 0.6668, 0.6672, 0.0553], ["Ga", 0.8321, 0.9989, 0.0565], ["Ga", 0.6663, 0.1674, 0.0572], ["Ga", 0.8331, 0.5002, 0.0558], ["Ga", 0.9997, 0.8343, 0.0558], ["Ga", 0.0011, 0.3351, 0.0564], ["N", 0.0, 0.5, 0.0702], ["N", 0.1667, 0.8333, 0.0702], ["N", 0.0, 0.0, 0.0702], ["N", 0.1667, 0.3333, 0.0702], ["N", 0.3333, 0.6667, 0.0702], ["N", 0.3333, 0.1667, 0.0702], ["N", 0.5, 0.5, 0.0702], ["N", 0.6667, 0.8333, 0.0702], ["N", 0.5, 0.0, 0.0702], ["N", 0.6667, 0.3333, 0.0702], ["N", 0.8333, 0.6667, 0.0702], ["N", 0.8333, 0.1667, 0.0702], ["Ga", 0.0, 0.5, 0.1126], ["Ga", 0.1667, 0.8333, 0.1126], ["Ga", 0.0, 0.0, 0.1126], ["Ga", 0.1667, 0.3333, 0.1126], ["Ga", 0.3333, 0.6667, 0.1126], ["Ga", 0.3333, 0.1667, 0.1126], ["Ga", 0.5, 0.5, 0.1126], ["Ga", 0.6667, 0.8333, 0.1126], ["Ga", 0.5, 0.0, 0.1126], ["Ga", 0.6667, 0.3333, 0.1126], ["Ga", 0.8333, 0.6667, 0.1126], ["Ga", 0.8333, 0.1667, 0.1126], ["N", 0.1667, 0.6667, 0.1265], ["N", 0.3333, 1.0, 0.1265], ["N", 0.1667, 0.1667, 0.1265], ["N", 0.3333, 0.5, 0.1265], ["N", 0.5, 0.8333, 0.1265], ["N", 0.5, 0.3333, 0.1265], ["N", 0.6667, 0.6667, 0.1265], ["N", 0.8333, 1.0, 0.1265], ["N", 0.6667, 0.1667, 0.1265], ["N", 0.8333, 0.5, 0.1265], ["N", 0.0, 0.8333, 0.1265], ["N", 1.0, 0.3333, 0.1265], ["Ga", 0.1667, 0.6667, 0.1689], ["Ga", 0.3333, 1.0, 0.1689], ["Ga", 0.1667, 0.1667, 0.1689], ["Ga", 0.3333, 0.5, 0.1689], ["Ga", 0.5, 0.8333, 0.1689], ["Ga", 0.5, 0.3333, 0.1689], ["Ga", 0.6667, 0.6667, 0.1689], ["Ga", 0.8333, 1.0, 0.1689], ["Ga", 0.6667, 0.1667, 0.1689], ["Ga", 0.8333, 0.5, 0.1689], ["Ga", 0.0, 0.8333, 0.1689], ["Ga", 1.0, 0.3333, 0.1689], ["N", 0.0, 0.5, 0.1827], ["N", 0.1667, 0.8333, 0.1827], ["N", 0.0, 0.0, 0.1827], ["N", 0.1667, 0.3333, 0.1827], ["N", 0.3333, 0.6667, 0.1827], ["N", 0.3333, 0.1667, 0.1827], ["N", 0.5, 0.5, 0.1827], ["N", 0.6667, 0.8333, 0.1827], ["N", 0.5, 0.0, 0.1827], ["N", 0.6667, 0.3333, 0.1827], ["N", 0.8333, 0.6667, 0.1827], ["N", 0.8333, 0.1667, 0.1827], ["Ga", 0.0, 0.5, 0.2252], ["Ga", 0.1667, 0.8333, 0.2252], ["Ga", 0.0, 0.0, 0.2252], ["Ga", 0.1667, 0.3333, 0.2252], ["Ga", 0.3333, 0.6667, 0.2252], ["Ga", 0.3333, 0.1667, 0.2252], ["Ga", 0.5, 0.5, 0.2252], ["Ga", 0.6667, 0.8333, 0.2252], ["Ga", 0.5, 0.0, 0.2252], ["Ga", 0.6667, 0.3333, 0.2252], ["Ga", 0.8333, 0.6667, 0.2252], ["Ga", 0.8333, 0.1667, 0.2252], ["N", 0.1667, 0.6667, 0.239], ["N", 0.3333, 1.0, 0.239], ["N", 0.1667, 0.1667, 0.239], ["N", 0.3333, 0.5, 0.239], ["N", 0.5, 0.8333, 0.239], ["N", 0.5, 0.3333, 0.239], ["N", 0.6667, 0.6667, 0.239], ["N", 0.8333, 1.0, 0.239], ["N", 0.6667, 0.1667, 0.239], ["N", 0.8333, 0.5, 0.239], ["N", 0.0, 0.8333, 0.239], ["N", 1.0, 0.3333, 0.239], ["H", 0.3333, 1.0, 0.2611], ["H", 0.1667, 0.1667, 0.2611], ["H", 0.3333, 0.5, 0.2611], ["H", 0.5, 0.8333, 0.2611], ["H", 0.6667, 0.6667, 0.2611], ["H", 0.6667, 0.1667, 0.2611], ["H", 0.8333, 0.5, 0.2611], ["H", 0.0, 0.8333, 0.2611], ["H", 1.0, 0.3333, 0.2611], ["N", 0.2331, 0.7781, 0.7338], ["O", 0.4913, 0.3106, 0.6927], ["O", 0.1869, 0.3744, 0.9602], ["O", 0.8557, 0.6501, 0.7812], ["O", 0.6529, 0.2875, 0.9577], ["O", 0.8542, 0.676, 0.9601], ["Hf", 0.3803, 0.1492, 0.7199], ["O", 0.5426, 0.8654, 0.9134], ["N", 0.7259, 0.5873, 0.8639], ["N", 0.9901, 0.0589, 0.9602], ["Hf", 0.9325, 0.1573, 0.9277], ["O", 0.606, 0.5857, 0.8159], ["P", 0.5184, 0.6993, 0.7459], ["O", 0.711, 0.1503, 0.7502], ["O", 0.1152, 0.1803, 0.9127], ["Hf", 0.7269, 0.9879, 0.7338], ["Hf", 0.4333, 0.6136, 0.6753], ["O", 0.6856, 0.7766, 0.7493], ["Hf", 0.4673, 0.2528, 0.9267], ["P", 0.3944, 0.8297, 0.8317], ["P", 0.7693, 0.4985, 0.8898], ["O", 0.8528, 0.9957, 0.6585], ["O", 0.5326, 0.3591, 0.8442], ["O", 0.2217, 0.0252, 0.8117], ["O", 0.8614, 0.9289, 0.8539], ["O", 0.1327, 0.302, 0.6448], ["O", 0.8993, 0.9481, 0.7164], ["N", 0.1154, 0.1653, 0.7902], ["O", 0.2866, 0.1053, 0.7604], ["P", 0.8576, 0.5266, 0.7938], ["O", 0.2358, 0.421, 0.8059], ["N", 0.6276, 0.4183, 0.9064], ["O", 0.6985, 0.0289, 0.6931], ["O", 0.8704, 0.6401, 0.9046], ["O", 0.3823, 0.7703, 0.6912], ["O", 0.9886, 0.2927, 0.7735], ["P", 0.3235, 0.5015, 0.9489], ["Hf", 0.1857, 0.3353, 0.882], ["Hf", 0.4414, 0.1496, 0.8219], ["O", 0.0781, 0.0109, 0.647], ["N", 0.6477, 0.7068, 0.9079], ["O", 0.6301, 0.7934, 0.6727], ["Hf", 0.0386, 0.0865, 0.6813], ["N", 0.5506, 0.0188, 0.962], ["P", 0.1096, 0.5944, 0.8345], ["O", 0.087, 0.6141, 0.9043], ["O", 0.0337, 0.3673, 0.9071], ["O", 0.9716, 0.6981, 0.73], ["P", 0.1722, 0.0507, 0.7833], ["P", 0.0948, 0.3839, 0.6673], ["O", 0.7538, 0.4647, 0.819], ["Hf", 0.4206, 0.5982, 0.8182], ["O", 0.1638, 0.7573, 0.6483], ["P", 0.0856, 0.6535, 0.7267], ["O", 0.3693, 0.2918, 0.8038], ["N", 0.5098, 0.8423, 0.7394], ["Hf", 0.1318, 0.0366, 0.9391], ["N", 0.8137, 0.3966, 0.7693], ["Hf", 0.5127, 0.5133, 0.8915], ["O", 0.5197, 0.8061, 0.8246], ["N", 0.8488, 0.4191, 0.8816], ["P", 0.6468, 0.5014, 0.8354], ["P", 0.8534, 0.0664, 0.8526], ["O", 0.4502, 0.6262, 0.7735], ["Hf", 0.5447, 0.0225, 0.887], ["P", 0.6727, 0.155, 0.9508], ["P", 0.9814, 0.4288, 0.7696], ["O", 0.3602, 0.3093, 0.8989], ["P", 0.7005, 0.9495, 0.6654], ["N", 0.0563, 0.5109, 0.742], ["O", 0.7149, 0.1556, 0.9183], ["O", 0.5225, 0.1334, 0.8562], ["O", 0.0192, 0.5449, 0.9613], ["O", 0.0263, 0.8885, 0.9099], ["O", 0.4016, 0.9463, 0.8132], ["O", 0.3224, 0.1738, 0.9594], ["N", 0.4843, 0.4717, 0.6521], ["O", 0.8286, 0.2008, 0.963], ["O", 0.193, 0.2401, 0.8441], ["Hf", 0.89, 0.8078, 0.7462], ["O", 0.6331, 0.3451, 0.6474], ["O", 0.4778, 0.6021, 0.7203], ["O", 0.2015, 0.112, 0.7042], ["N", 0.0323, 0.4749, 0.6491], ["O", 0.5713, 0.2722, 0.7432], ["O", 0.4304, 1.0, 0.7139], ["O", 0.9963, 0.2595, 0.6868], ["O", 0.709, 0.036, 0.8616], ["O", 0.0431, 0.6777, 0.8423], ["O", 0.9059, 0.6213, 0.6499], ["O", 0.4288, 0.0805, 0.9106], ["P", 0.3818, 0.842, 0.7187], ["O", 0.8029, 0.9539, 0.9138], ["P", 0.6633, 0.247, 0.7633], ["O", 0.1527, 0.8717, 0.9598], ["P", 0.6504, 0.833, 0.9252], ["N", 0.8895, 0.1341, 0.8204], ["O", 0.3863, 0.666, 0.64], ["O", 0.4507, 0.4839, 0.9585], ["O", 0.0434, 0.9217, 0.7718], ["N", 0.095, 0.4769, 0.8582], ["P", 0.0388, 0.6222, 0.6598], ["Hf", 0.8455, 0.8051, 0.8886], ["Hf", 0.0144, 0.6901, 0.9388], ["O", 0.9595, 0.1711, 0.8742], ["O", 0.6581, 0.8232, 0.9579], ["O", 0.3891, 0.5103, 0.8586], ["O", 0.3261, 0.5053, 0.9153], ["N", 0.0028, 0.5187, 0.8007], ["N", 0.269, 0.6731, 0.8223], ["P", 0.4966, 0.3357, 0.6597], ["O", 0.2232, 0.4815, 0.6848], ["N", 0.6501, 0.9876, 0.6355], ["O", 0.3408, 0.6385, 0.9608], ["O", 0.87, 0.0365, 0.768], ["P", 0.9543, 0.1463, 0.7908], ["P", 0.011, 0.4756, 0.8881], ["P", 0.2356, 0.2867, 0.8129], ["O", 0.3921, 0.8547, 0.8641], ["O", 0.3716, 0.1986, 0.6472], ["O", 0.057, 0.612, 0.6931], ["O", 0.5956, 0.1998, 0.7928]]}, "structure_after_r2scan": {"lattice_angstrom": [[9.567, 5.524, 0.0], [-9.567, 5.524, 0.0], [0.0, 0.0, 46.14]], "sites_fractional": [["Ga", 0.9998, 0.4816, 0.6071], ["Ga", 0.169, 0.822, 0.6093], ["Ga", 0.008, 0.9942, 0.6105], ["Ga", 0.1638, 0.3224, 0.6055], ["Ga", 0.3335, 0.6608, 0.6039], ["Ga", 0.3364, 0.1649, 0.6083], ["Ga", 0.4958, 0.4972, 0.6106], ["Ga", 0.6604, 0.8367, 0.6074], ["Ga", 0.5104, 0.9925, 0.6086], ["Ga", 0.6612, 0.3312, 0.6074], ["Ga", 0.8428, 0.6578, 0.6105], ["Ga", 0.8134, 0.1412, 0.6081], ["N", 0.1625, 0.6549, 0.5931], ["N", 0.3372, 0.993, 0.5976], ["N", 0.1691, 0.1591, 0.5938], ["N", 0.3298, 0.4894, 0.593], ["N", 0.4978, 0.8287, 0.5903], ["N", 0.4986, 0.3338, 0.5931], ["N", 0.6717, 0.6665, 0.5984], ["N", 0.8401, 0.991, 0.5943], ["N", 0.6637, 0.1679, 0.5933], ["N", 0.8351, 0.492, 0.5949], ["N", 0.0035, 0.8252, 0.5958], ["N", 0.9891, 0.3123, 0.5943], ["Ga", 0.1661, 0.6656, 0.5513], ["Ga", 0.3344, 0.999, 0.553], ["Ga", 0.167, 0.1652, 0.5518], ["Ga", 0.3337, 0.4983, 0.5513], ["Ga", 0.5003, 0.8336, 0.5498], ["Ga", 0.4996, 0.3339, 0.5517], ["Ga", 0.6674, 0.6666, 0.5534], ["Ga", 0.8351, 0.9991, 0.552], ["Ga", 0.6664, 0.1675, 0.5515], ["Ga", 0.8333, 0.499, 0.5522], ["Ga", 0.0001, 0.8324, 0.5528], ["Ga", 0.998, 0.3303, 0.5517], ["N", 0.0, 0.5, 0.5379], ["N", 0.1667, 0.8333, 0.5379], ["N", 0.0, 0.0, 0.5379], ["N", 0.1667, 0.3333, 0.5379], ["N", 0.3333, 0.6667, 0.5379], ["N", 0.3333, 0.1667, 0.5379], ["N", 0.5, 0.5, 0.5379], ["N", 0.6667, 0.8333, 0.5379], ["N", 0.5, 0.0, 0.5379], ["N", 0.6667, 0.3333, 0.5379], ["N", 0.8333, 0.6667, 0.5379], ["N", 0.8333, 0.1667, 0.5379], ["Ga", 0.0, 0.5, 0.4955], ["Ga", 0.1667, 0.8333, 0.4955], ["Ga", 0.0, 0.0, 0.4955], ["Ga", 0.1667, 0.3333, 0.4955], ["Ga", 0.3333, 0.6667, 0.4955], ["Ga", 0.3333, 0.1667, 0.4955], ["Ga", 0.5, 0.5, 0.4955], ["Ga", 0.6667, 0.8333, 0.4955], ["Ga", 0.5, 0.0, 0.4955], ["Ga", 0.6667, 0.3333, 0.4955], ["Ga", 0.8333, 0.6667, 0.4955], ["Ga", 0.8333, 0.1667, 0.4955], ["N", 0.1667, 0.6667, 0.4816], ["N", 0.3333, 1.0, 0.4816], ["N", 0.1667, 0.1667, 0.4816], ["N", 0.3333, 0.5, 0.4816], ["N", 0.5, 0.8333, 0.4816], ["N", 0.5, 0.3333, 0.4816], ["N", 0.6667, 0.6667, 0.4816], ["N", 0.8333, 1.0, 0.4816], ["N", 0.6667, 0.1667, 0.4816], ["N", 0.8333, 0.5, 0.4816], ["N", 0.0, 0.8333, 0.4816], ["N", 1.0, 0.3333, 0.4816], ["Ga", 0.1667, 0.6667, 0.4392], ["Ga", 0.3333, 1.0, 0.4392], ["Ga", 0.1667, 0.1667, 0.4392], ["Ga", 0.3333, 0.5, 0.4392], ["Ga", 0.5, 0.8333, 0.4392], ["Ga", 0.5, 0.3333, 0.4392], ["Ga", 0.6667, 0.6667, 0.4392], ["Ga", 0.8333, 1.0, 0.4392], ["Ga", 0.6667, 0.1667, 0.4392], ["Ga", 0.8333, 0.5, 0.4392], ["Ga", 0.0, 0.8333, 0.4392], ["Ga", 1.0, 0.3333, 0.4392], ["N", 0.0, 0.5, 0.4254], ["N", 0.1667, 0.8333, 0.4254], ["N", 0.0, 0.0, 0.4254], ["N", 0.1667, 0.3333, 0.4254], ["N", 0.3333, 0.6667, 0.4254], ["N", 0.3333, 0.1667, 0.4254], ["N", 0.5, 0.5, 0.4254], ["N", 0.6667, 0.8333, 0.4254], ["N", 0.5, 0.0, 0.4254], ["N", 0.6667, 0.3333, 0.4254], ["N", 0.8333, 0.6667, 0.4254], ["N", 0.8333, 0.1667, 0.4254], ["Ga", 0.0, 0.5, 0.3829], ["Ga", 0.1667, 0.8333, 0.3829], ["Ga", 0.0, 0.0, 0.3829], ["Ga", 0.1667, 0.3333, 0.3829], ["Ga", 0.3333, 0.6667, 0.3829], ["Ga", 0.3333, 0.1667, 0.3829], ["Ga", 0.5, 0.5, 0.3829], ["Ga", 0.6667, 0.8333, 0.3829], ["Ga", 0.5, 0.0, 0.3829], ["Ga", 0.6667, 0.3333, 0.3829], ["Ga", 0.8333, 0.6667, 0.3829], ["Ga", 0.8333, 0.1667, 0.3829], ["N", 0.1667, 0.6667, 0.3691], ["N", 0.3333, 1.0, 0.3691], ["N", 0.1667, 0.1667, 0.3691], ["N", 0.3333, 0.5, 0.3691], ["N", 0.5, 0.8333, 0.3691], ["N", 0.5, 0.3333, 0.3691], ["N", 0.6667, 0.6667, 0.3691], ["N", 0.8333, 1.0, 0.3691], ["N", 0.6667, 0.1667, 0.3691], ["N", 0.8333, 0.5, 0.3691], ["N", 0.0, 0.8333, 0.3691], ["N", 1.0, 0.3333, 0.3691], ["H", 0.3333, 1.0, 0.347], ["H", 0.1667, 0.1667, 0.347], ["H", 0.3333, 0.5, 0.347], ["H", 0.5, 0.8333, 0.347], ["H", 0.6667, 0.6667, 0.347], ["H", 0.6667, 0.1667, 0.347], ["H", 0.8333, 0.5, 0.347], ["H", 0.0, 0.8333, 0.347], ["H", 1.0, 0.3333, 0.347], ["Ga", 0.0015, 0.51, 0.999], ["Ga", 0.1655, 0.8458, 0.9998], ["Ga", 0.9927, 0.0098, 0.9986], ["Ga", 0.1671, 0.3386, 0.0006], ["Ga", 0.3318, 0.671, 0.0013], ["Ga", 0.3322, 0.1722, 0.0003], ["Ga", 0.4975, 0.506, 0.9997], ["Ga", 0.662, 0.8383, 0.9986], ["Ga", 0.5034, 0.0056, 0.0004], ["Ga", 0.668, 0.3363, 0.0008], ["Ga", 0.8345, 0.6738, 0.9989], ["Ga", 0.8336, 0.174, 0.0035], ["N", 0.1687, 0.6781, 0.0137], ["N", 0.3359, 0.0075, 0.0136], ["N", 0.1664, 0.1725, 0.0141], ["N", 0.3329, 0.504, 0.015], ["N", 0.498, 0.8354, 0.0142], ["N", 0.5015, 0.3401, 0.0125], ["N", 0.6647, 0.6715, 0.0125], ["N", 0.8258, 0.0027, 0.0142], ["N", 0.6685, 0.1751, 0.0163], ["N", 0.8316, 0.504, 0.0135], ["N", 0.9983, 0.8442, 0.0139], ["N", 0.0032, 0.3424, 0.0138], ["Ga", 0.1671, 0.6686, 0.0559], ["Ga", 0.3336, 0.0005, 0.0559], ["Ga", 0.1662, 0.167, 0.0561], ["Ga", 0.3334, 0.5004, 0.0567], ["Ga", 0.5002, 0.8336, 0.0561], ["Ga", 0.5004, 0.3343, 0.0558], ["Ga", 0.6668, 0.6675, 0.0554], ["Ga", 0.8323, 0.9993, 0.0563], ["Ga", 0.6665, 0.1677, 0.0573], ["Ga", 0.8332, 0.5005, 0.0558], ["Ga", 0.9997, 0.8349, 0.0558], ["Ga", 0.0013, 0.3355, 0.0563], ["N", 0.0, 0.5, 0.0702], ["N", 0.1667, 0.8333, 0.0702], ["N", 0.0, 0.0, 0.0702], ["N", 0.1667, 0.3333, 0.0702], ["N", 0.3333, 0.6667, 0.0702], ["N", 0.3333, 0.1667, 0.0702], ["N", 0.5, 0.5, 0.0702], ["N", 0.6667, 0.8333, 0.0702], ["N", 0.5, 0.0, 0.0702], ["N", 0.6667, 0.3333, 0.0702], ["N", 0.8333, 0.6667, 0.0702], ["N", 0.8333, 0.1667, 0.0702], ["Ga", 0.0, 0.5, 0.1126], ["Ga", 0.1667, 0.8333, 0.1126], ["Ga", 0.0, 0.0, 0.1126], ["Ga", 0.1667, 0.3333, 0.1126], ["Ga", 0.3333, 0.6667, 0.1126], ["Ga", 0.3333, 0.1667, 0.1126], ["Ga", 0.5, 0.5, 0.1126], ["Ga", 0.6667, 0.8333, 0.1126], ["Ga", 0.5, 0.0, 0.1126], ["Ga", 0.6667, 0.3333, 0.1126], ["Ga", 0.8333, 0.6667, 0.1126], ["Ga", 0.8333, 0.1667, 0.1126], ["N", 0.1667, 0.6667, 0.1265], ["N", 0.3333, 1.0, 0.1265], ["N", 0.1667, 0.1667, 0.1265], ["N", 0.3333, 0.5, 0.1265], ["N", 0.5, 0.8333, 0.1265], ["N", 0.5, 0.3333, 0.1265], ["N", 0.6667, 0.6667, 0.1265], ["N", 0.8333, 1.0, 0.1265], ["N", 0.6667, 0.1667, 0.1265], ["N", 0.8333, 0.5, 0.1265], ["N", 0.0, 0.8333, 0.1265], ["N", 1.0, 0.3333, 0.1265], ["Ga", 0.1667, 0.6667, 0.1689], ["Ga", 0.3333, 1.0, 0.1689], ["Ga", 0.1667, 0.1667, 0.1689], ["Ga", 0.3333, 0.5, 0.1689], ["Ga", 0.5, 0.8333, 0.1689], ["Ga", 0.5, 0.3333, 0.1689], ["Ga", 0.6667, 0.6667, 0.1689], ["Ga", 0.8333, 1.0, 0.1689], ["Ga", 0.6667, 0.1667, 0.1689], ["Ga", 0.8333, 0.5, 0.1689], ["Ga", 0.0, 0.8333, 0.1689], ["Ga", 1.0, 0.3333, 0.1689], ["N", 0.0, 0.5, 0.1827], ["N", 0.1667, 0.8333, 0.1827], ["N", 0.0, 0.0, 0.1827], ["N", 0.1667, 0.3333, 0.1827], ["N", 0.3333, 0.6667, 0.1827], ["N", 0.3333, 0.1667, 0.1827], ["N", 0.5, 0.5, 0.1827], ["N", 0.6667, 0.8333, 0.1827], ["N", 0.5, 0.0, 0.1827], ["N", 0.6667, 0.3333, 0.1827], ["N", 0.8333, 0.6667, 0.1827], ["N", 0.8333, 0.1667, 0.1827], ["Ga", 0.0, 0.5, 0.2252], ["Ga", 0.1667, 0.8333, 0.2252], ["Ga", 0.0, 0.0, 0.2252], ["Ga", 0.1667, 0.3333, 0.2252], ["Ga", 0.3333, 0.6667, 0.2252], ["Ga", 0.3333, 0.1667, 0.2252], ["Ga", 0.5, 0.5, 0.2252], ["Ga", 0.6667, 0.8333, 0.2252], ["Ga", 0.5, 0.0, 0.2252], ["Ga", 0.6667, 0.3333, 0.2252], ["Ga", 0.8333, 0.6667, 0.2252], ["Ga", 0.8333, 0.1667, 0.2252], ["N", 0.1667, 0.6667, 0.239], ["N", 0.3333, 1.0, 0.239], ["N", 0.1667, 0.1667, 0.239], ["N", 0.3333, 0.5, 0.239], ["N", 0.5, 0.8333, 0.239], ["N", 0.5, 0.3333, 0.239], ["N", 0.6667, 0.6667, 0.239], ["N", 0.8333, 1.0, 0.239], ["N", 0.6667, 0.1667, 0.239], ["N", 0.8333, 0.5, 0.239], ["N", 0.0, 0.8333, 0.239], ["N", 1.0, 0.3333, 0.239], ["H", 0.3333, 1.0, 0.2611], ["H", 0.1667, 0.1667, 0.2611], ["H", 0.3333, 0.5, 0.2611], ["H", 0.5, 0.8333, 0.2611], ["H", 0.6667, 0.6667, 0.2611], ["H", 0.6667, 0.1667, 0.2611], ["H", 0.8333, 0.5, 0.2611], ["H", 0.0, 0.8333, 0.2611], ["H", 1.0, 0.3333, 0.2611], ["N", 0.2433, 0.7796, 0.7335], ["O", 0.4978, 0.317, 0.6925], ["O", 0.1902, 0.3821, 0.9601], ["O", 0.8652, 0.6603, 0.7802], ["O", 0.6513, 0.2911, 0.9582], ["O", 0.8539, 0.6818, 0.9604], ["Hf", 0.3887, 0.1583, 0.7205], ["O", 0.5403, 0.8708, 0.9147], ["N", 0.7264, 0.5953, 0.8643], ["N", 0.9927, 0.0683, 0.96], ["Hf", 0.9316, 0.1668, 0.9271], ["O", 0.6143, 0.5882, 0.8148], ["P", 0.528, 0.7063, 0.7456], ["O", 0.7169, 0.1595, 0.7504], ["O", 0.1143, 0.1894, 0.9124], ["Hf", 0.7349, 0.9973, 0.7344], ["Hf", 0.4474, 0.6261, 0.6747], ["O", 0.6949, 0.7843, 0.7493], ["Hf", 0.4714, 0.2608, 0.9276], ["P", 0.4076, 0.8344, 0.8309], ["P", 0.7727, 0.5088, 0.89], ["O", 0.8639, 0.0286, 0.6583], ["O", 0.5536, 0.3616, 0.8422], ["O", 0.2261, 0.0264, 0.8106], ["O", 0.8564, 0.9414, 0.8545], ["O", 0.1361, 0.3031, 0.6458], ["O", 0.9071, 0.9586, 0.7162], ["N", 0.1149, 0.1678, 0.7922], ["O", 0.293, 0.1238, 0.7605], ["P", 0.8709, 0.5396, 0.7935], ["O", 0.2357, 0.4247, 0.807], ["N", 0.631, 0.426, 0.9067], ["O", 0.6977, 0.0298, 0.6937], ["O", 0.8713, 0.6508, 0.9049], ["O", 0.3994, 0.785, 0.6907], ["O", 0.9946, 0.2995, 0.7735], ["P", 0.3266, 0.5095, 0.949], ["Hf", 0.188, 0.3461, 0.8829], ["Hf", 0.4434, 0.152, 0.8218], ["O", 0.0729, 0.0052, 0.6477], ["N", 0.648, 0.7146, 0.908], ["O", 0.649, 0.8047, 0.6702], ["Hf", 0.0481, 0.096, 0.6813], ["N", 0.5581, 0.0226, 0.9628], ["P", 0.122, 0.6065, 0.8341], ["O", 0.0915, 0.6278, 0.9042], ["O", 0.0391, 0.3818, 0.9075], ["O", 0.9846, 0.7084, 0.7294], ["P", 0.1767, 0.0602, 0.783], ["P", 0.1044, 0.3918, 0.6681], ["O", 0.7797, 0.4886, 0.8205], ["Hf", 0.4276, 0.5995, 0.8175], ["O", 0.1697, 0.7626, 0.6482], ["P", 0.0949, 0.6584, 0.7262], ["O", 0.3687, 0.2965, 0.8066], ["N", 0.5188, 0.8494, 0.74], ["Hf", 0.1346, 0.0474, 0.9386], ["N", 0.8223, 0.4058, 0.7699], ["Hf", 0.5152, 0.5199, 0.892], ["O", 0.5308, 0.8075, 0.8239], ["N", 0.8543, 0.4316, 0.8819], ["P", 0.6582, 0.5095, 0.835], ["P", 0.8496, 0.0793, 0.8531], ["O", 0.4567, 0.6269, 0.7725], ["Hf", 0.539, 0.0241, 0.888], ["P", 0.6743, 0.1607, 0.951], ["P", 0.9894, 0.4365, 0.7695], ["O", 0.3626, 0.3176, 0.9005], ["P", 0.7086, 0.9623, 0.665], ["N", 0.0612, 0.5148, 0.7413], ["O", 0.7147, 0.1626, 0.9183], ["O", 0.4906, 0.1236, 0.8586], ["O", 0.0194, 0.554, 0.9613], ["O", 0.0251, 0.8991, 0.9096], ["O", 0.4177, 0.9531, 0.8127], ["O", 0.3238, 0.1817, 0.9599], ["N", 0.4907, 0.4778, 0.6521], ["O", 0.8317, 0.2104, 0.963], ["O", 0.1878, 0.2433, 0.8458], ["Hf", 0.8978, 0.8125, 0.7453], ["O", 0.6342, 0.3456, 0.6471], ["O", 0.4904, 0.6127, 0.7193], ["O", 0.2106, 0.1185, 0.7038], ["N", 0.0405, 0.4801, 0.6492], ["O", 0.5777, 0.2825, 0.7441], ["O", 0.4372, 0.0082, 0.7153], ["O", 0.0103, 0.2746, 0.6891], ["O", 0.7042, 0.0505, 0.8613], ["O", 0.0611, 0.695, 0.8415], ["O", 0.9116, 0.6241, 0.6499], ["O", 0.4293, 0.0844, 0.9133], ["P", 0.3929, 0.8504, 0.7189], ["O", 0.8008, 0.9615, 0.9145], ["P", 0.671, 0.2573, 0.764], ["O", 0.1516, 0.8801, 0.96], ["P", 0.6496, 0.8389, 0.9258], ["N", 0.8925, 0.1505, 0.8211], ["O", 0.4007, 0.6776, 0.6394], ["O", 0.4536, 0.491, 0.9585], ["O", 0.0509, 0.9327, 0.77], ["N", 0.103, 0.4899, 0.8586], ["P", 0.0455, 0.6271, 0.6597], ["Hf", 0.8452, 0.8148, 0.8883], ["Hf", 0.0145, 0.699, 0.9388], ["O", 0.9528, 0.1819, 0.8755], ["O", 0.658, 0.8248, 0.9584], ["O", 0.3966, 0.5134, 0.8579], ["O", 0.3299, 0.5159, 0.9154], ["N", 0.0159, 0.5313, 0.7999], ["N", 0.2804, 0.6788, 0.8217], ["P", 0.4999, 0.3397, 0.6596], ["O", 0.2375, 0.4938, 0.6836], ["N", 0.6512, 0.9959, 0.6356], ["O", 0.3433, 0.6455, 0.9612], ["O", 0.8722, 0.0421, 0.7693], ["P", 0.9561, 0.1542, 0.7917], ["P", 0.0168, 0.4893, 0.8882], ["P", 0.2338, 0.2904, 0.8148], ["O", 0.4029, 0.8546, 0.8635], ["O", 0.3722, 0.2038, 0.6474], ["O", 0.0651, 0.6177, 0.6927], ["O", 0.6061, 0.2118, 0.7937]]}, "definitions": "The barrier for holes is the channel's valence edge less the insulator's, and that for electrons is the insulator's conduction edge less the channel's. By our own rule, the glass's valence edge passes over one filled level for every 20 anions, which in oxides usually puts it 0.2 to 0.7 eV under the highest, and with nitrogen can put it further. Its conduction edge passes over up to as many empty levels that are spread over fewer than ten atoms.", "run_times": ["r²SCAN and HSE06 on the channel's crystal (4 atoms): 11 s on 16 vCPUs (Intel Xeon).", "melt, quench and vibrations of the glass with PET-MAD, 6 runs (108 atoms): 2,049 to 2,199 s each on 4 vCPUs (AMD EPYC).", "r²SCAN relaxation of the glass in the DFT code, 5 runs (108 atoms): 284 to 940 s each on 16 vCPUs (Intel Xeon).", "levels of the glass in the DFT code, once with HSE06 and twice with dielectric-dependent PBE0, 5 runs (108 atoms): 391 to 708 s each on 16 vCPUs (AMD EPYC, Intel Xeon).", "r²SCAN relaxation of the glass in the DFT code, with no result: 1,705 s on 16 vCPUs (Intel Xeon).", "melt and quench of the insulator on the channel with PET-MAD, 10 runs (290 atoms): 586 to 1,503 s each on 16 vCPUs (AMD EPYC, Intel Xeon).", "r²SCAN relaxation of the stack in the DFT code, 10 runs (380 atoms): 399 to 1,346 s each on 16 vCPUs (AMD EPYC, Intel Xeon)."]}